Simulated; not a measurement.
{"formula": "Ti10Sn3Sb3", "space_group": "P-62m", "property": "relaxed structure and formation energy", "method": {"name": "r²SCAN", "program": "dft", "known_error": "On alloys and other crystals with few anions or none in our tests, it missed measured formation enthalpies by 0.05 eV per atom and volumes by 1.5% on average. Its competing phases and elements may have used any of our builds. Put on one zero, their energies agreed within 0.13 meV per atom in nine of ten, but about one magnetic run in fifty ended in another state."}, "notes": ["A learned potential took the relaxation's first steps, and DFT finished it. No distortion of lower symmetry was looked for, except any that an order of spins or orbitals brings, so the crystal may be unstable against one.", "The values with spin–orbit coupling rest on a further run, with no atom moved and the spins started along c. All the others leave it out.", "The hull is built from a list of measured and predicted phases of these elements, in the same method. Most of those were relaxed by a learned potential and then loosely by DFT, which in a few left the potential's cell as it was.", "In our tests the cohesive energies of 22 transition metals missed by 0.4 eV per atom on average, and a compound carries its elements' errors in proportion.", "The states at the Fermi level are averaged over about 0.1 eV.", "A label such as Ti1 counts that element's sites, in the structure's order.", "The formation energy is relative to ω-Ti (lower in r²SCAN than its usual form), grey Sn and rhombohedral Sb.", "Our list of phases has no other structure of this formula, so none was compared.", "r²SCAN puts grey tin, the reference for Sn, about 0.1 eV per atom too far below white tin, the metal (against the real difference in Mehl et al., arXiv:2010.07168). So a metal's formation energy can be about 0.1 eV too high for each Sn atom, as our fit to measured intermetallics also finds, with a wide scatter. That changes its energy above the hull only where elemental Sn is a competing phase.", "r²SCAN can give a metal moments that are too large, or that the real one lacks, and can choose the wrong order."], "structure": {"cell": {"a": 8.043, "c": 5.4}, "sites": [["Ti", "3f", 0.2577, 0, 0], ["Ti", "3g", 0.7787, 0, 0.5], ["Ti", "4h", "1/3", "2/3", 0.2475], ["Sn", "3f", 0.6169, 0, 0], ["Sb", "3g", 0.3976, 0, 0.5]], "relaxed_in": "r²SCAN", "before_relaxation": {"source": "a calculated one, made by putting other elements into a structure from the Materials Project or the Crystallography Open Database and relaxing it with the learned potential PET-OMat", "space_group": "P-62m", "cell": {"a": 8.05, "c": 5.445}, "sites": [["Ti", "3f", 0.2487, 0, 0], ["Ti", "3g", 0.75, 0, 0.5], ["Ti", "4h", "1/3", "2/3", 0.2509], ["Sn", "3f", 0.6109, 0, 0], ["Sb", "3g", 0.3877, 0, 0.5]]}}, "values": {"formation_energy_eV_per_atom": -0.473, "energy_above_hull_meV_per_atom": 18, "cohesive_energy_eV_per_atom": 4.49, "band_gap_eV": 0.0, "states_at_fermi_level_per_eV_per_atom": 0.53, "unenhanced_sommerfeld_coefficient_mJ_per_K2_per_mol_of_atoms": 1.24, "density_g_per_cm3": 6.59, "volume_Å3_per_atom": 18.91, "magnetic_order": "ferromagnetic", "kind_of_order_is_decided_in_this_method": true, "net_moment_μB_per_formula_unit": 2.34, "formation_energy_with_spin_orbit_eV_per_atom": -0.472, "band_gap_with_spin_orbit_eV": 0.0, "states_at_fermi_level_with_spin_orbit_per_eV_per_atom": 0.53, "dimensions_of_bonding": 3, "is_polar": false, "nearest_neighbours_Å": {"Ti–Ti": 2.67, "Ti–Sn": 2.72, "Ti–Sb": 2.78}, "neighbours": {"Ti1": "3 Sn (2 at 2.72 and 1 at 2.89 Å), 2 Sb at 2.93 Å and 8 Ti (4 at 3.31 and 4 at 3.33 Å)", "Ti2": "3 Sb (2 at 2.78 and 1 at 3.07 Å), 2 Sn at 3.00 Å and 6 Ti (2 at 3.08 and 4 at 3.33 Å)", "Ti3": "5 Ti (1 at 2.67, 1 at 2.73 and 3 at 3.31 Å), 3 Sb at 2.82 Å and 3 Sn at 2.84 Å", "Sn": "9 Ti at 2.72 to 3.00 Å and 2 Sb at 3.23 Å", "Sb": "9 Ti at 2.78 to 3.07 Å and 2 Sn at 3.23 Å"}, "lowest_mixture_of_other_formulas": [{"formula": "Ti10Sn6Sb", "space_group": "P-31m", "share_of_atoms": 0.531, "formation_energy_eV_per_atom": -0.438, "structure_is_by_analogy": true}, {"formula": "Ti2Sb", "space_group": "Cmce", "share_of_atoms": 0.469, "formation_energy_eV_per_atom": -0.551, "structure_is_from": "our own calculations"}], "energy_above_that_mixture_meV_per_atom": 18}, "run_times": {"relaxation_and_ground_state": ["The learned potential PET-MAD, first guess at the structure, which DFT may not use (16 atoms): 14 s on 4 vCPUs (Intel Xeon).", "r²SCAN single point, 12 runs: from 30 s (16 atoms, 200 k-points, light settings) to 7.3 min (32 atoms, 144 k-points, spin-polarised, light settings) on 4 vCPUs, summing to 24 min.", "r²SCAN single point, 2 runs (spin-polarised): 30 s (16 atoms, 200 k-points, light settings) and 3.1 min (32 atoms, 162 k-points) on 16 vCPUs.", "r²SCAN relaxation (16 atoms, 175 k-points, spin-polarised, 12 steps): 5.5 min on 4 vCPUs (Intel Xeon Platinum 8488C).", "r²SCAN single point, 2 runs (16 atoms, 200 k-points, spin-polarised, light settings): 3.8 to 7.0 min each on 4 vCPUs (AMD EPYC 9R45).", "r²SCAN single point with band energies (16 atoms, 324 k-points, bands at 78 k-points, spin-polarised): 5 s on one H100 GPU.", "r²SCAN single point with density of states (16 atoms, 96 k-points, 768-point k-mesh for the density of states, spin-polarised): 86 s on 4 vCPUs (Intel Xeon 6975P-C).", "r²SCAN+SOC single point with density of states (16 atoms, 96 k-points, 768-point k-mesh for the density of states): 3.1 min on 4 vCPUs (AMD EPYC 9R45).", "Together these used 4.0 vCPU-hours and 5 s of an H100."]}}